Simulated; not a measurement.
{"formula": "BN", "crystal": "cubic BN", "space_group": "F-43m", "property": "how much a point defect lowers the lattice thermal conductivity", "of": {"defect": "C on B's site", "site": "4a (0, 0, 0)", "charge": -1, "unpaired_electrons": 0, "guest's_distance_from_that_site_in_r²SCAN_Å": 0.66, "masses_amu": {"C": 12.0, "B": 10.8}, "1e20_per_cm3_as_percent_of_the_atoms": 0.059}, "series": ["Defects on B's site in cubic BN, at a charge of −1, as scatterers of heat", "C on B's site in cubic BN, at each charge, as a scatterer of heat", "C on B's site in different crystals, at a charge of −1, as a scatterer of heat"], "method": {"programs": "VASP 6.6.1 for the forces, phono3py 4.13 for three-phonon scattering and the Boltzmann equation, FourPhonon 1.3 for four-phonon scattering, and our own scripts for the sum over the three lowest branches, isotope scattering (by Tamura's formula), relaxations, force constants and T-matrix", "steps": ["The defect's spin and starting structure were taken from a separate search of ours in VASP, among several structures. By that search's energies in r²SCAN, set against HSE06's band edges, this is its stable charge for Fermi levels from 5.26 to 5.79 eV above the valence-band top, in a gap of 5.79 eV.", "It was relaxed in r²SCAN in supercells of 64 and 216 sites, and from r²SCAN's structure in HSE06 and in PBEsol in 64, each at that method's own lattice constants, in a uniform background charge. Since one k-point can distort a defect in the small supercell, r²SCAN relaxed it there with 4 symmetric ones, and the force that one alone then leaves was taken out of the other two methods' relaxations. Its distances and stretching constants are given for the large supercell in r²SCAN, and for the small one in the other two.", "In each of those, force constants were calculated for the guest and its first neighbours, and for any far-moved or spin-bearing atoms and their neighbours, by moves of ±0.02 Å, with symmetry used for equivalent atoms. In r²SCAN's small supercell that was done for the nearest 21 atoms, out to about the second neighbours, and every method takes the outer ones' part from there. HSE06 and PBEsol take the change from the small supercell to the large one from r²SCAN. Further out, to about 7 Å, the change in the force constants comes from the defect's strain and the pure crystal's third-order constants.", "Each phonon's rate of scattering is the T-matrix's, which holds to all orders for one defect in an endless crystal (after Mingo and others, 2010). It's averaged over the defect's orientations, multiplied by the concentration, and added to the phonon's other rates. A rate that is given for a frequency is a weighted mean over the phonons within about 12% of it, each scaled to it as the fourth power (or within about 20% and as the square, for the pure crystal's). So near a sharp resonance it can be far from the rate at that very frequency. Mass and bonds interfere, so their separate parts don't add up to the whole. A resonance here is a frequency at which one scattering channel's phase shift rises through an odd multiple of π/2, where that channel scatters as strongly as it can. It may be sharp or very broad, and is counted only if the shift goes on by at least 0.1π before it falls back. The shifts are found with the crystal's spectrum smoothed over about 0.2% of its highest frequency, so a resonance that needs a sharper feature of that spectrum, such as a flat band's edge, isn't counted. In 200 tests on coarser grids of frequencies and wavevectors, 96% gave the same result within 3%. In the others the lowest resonance moved by up to 60%, or was found on only one grid.", "The pure crystal was relaxed in each method, at 0 K and with no thermal expansion. HSE06's was relaxed in r²SCAN with the hybrid's change in the forces and stress added, as found in a supercell of 64 atoms.", "Its harmonic force constants come from moving each atom by ±0.02 Å, in r²SCAN in a supercell of 216 atoms. HSE06's and PBEsol's are those, plus the method's own difference from r²SCAN in 64 atoms. Each supercell has one k-point, away from Γ, and a cutoff of 420 eV. The dipoles' long-range part has VASP's Born charges in PBEsol, and the electronic permittivity in r²SCAN from our DFT code. It's multiplied by 0.97 in HSE06 and 0.83 in PBEsol, as fitted to their distant force constants.", "Its third- and fourth-order constants were fitted to the forces in small, randomly shaken supercells, in r²SCAN and in PBEsol. HSE06 has no fit of its own. It takes r²SCAN's, with the third order multiplied by 1.06, the ratio of the two methods' cubic forces in one shaken supercell.", "The conductivity is the lattice's alone, with three-phonon, four-phonon and natural isotope scattering, and is a mean over directions unless one is named. Relaxation times were summed over a mesh of 29,791 wavevectors, except in the three lowest branches, which our own script summed over 6,000 distinct ones that crowd towards Γ. There the three- and four-phonon rates are interpolated, with the three-phonon ones near Γ calculated on meshes two and four times as fine. For longer waves than were calculated, both are taken to fall as the square of the frequency. What the full solution of the Boltzmann equation adds to the relaxation times' result was taken from a mesh of 9,261 wavevectors, and the tunnelling between branches was added."], "known_error": "This method missed our pass mark against measurements at 300 K. For 11 impurities that give few free carriers, r²SCAN's added thermal resistivity is typically off by a factor of 1.6, either way, where the mark was 1.5. The worst three are off by 2.5 to 3, and the conductivity itself typically by 22%. Of 21 pairs of their samples that differ clearly, 15 are in the right order. A twelfth impurity gave no result. It's much worse for dopants that give free carriers. For five in Si, 3C-SiC and GaN, the measured added resistivity is typically four times r²SCAN's, and can be far more, probably because the carriers' own scattering is left out. So these values aren't those of a crystal with that many free carriers. The change in the force constants is cut off beyond the nearest atoms, in every method alike. Against r²SCAN's own forces for a frozen sound wave, on ten dopants, that put the bonds' part of the scattering off by about 10% in the middle of the acoustic band, and by a typical factor of 1.5 (2.7 at worst) at the lowest frequencies tested, either way. Against published calculations of 12 defects, r²SCAN's added resistivity is within 40% for nine. For three shallow dopants it's about two to four times smaller than theirs, which we haven't explained."}, "results": {"r²SCAN": {"mean_conductivity_at_300_K_without_free_carriers_W_per_m_K": {"pure": 788, "1e17 per cm³": 787, "1e18 per cm³": 778, "1e19 per cm³": 705, "1e20 per cm³": 432, "1e21 per cm³": 185}, "defects_per_cm3_that_lower_it_by": {"a tenth": 9.4e+18, "half": 1.3e+20}, "with_1e20_defects_per_cm3": {"fall_at_300_K_percent": 45, "added_thermal_resistivity_at_300_K_m_K_per_kW": 1.0, "conductivity_at_300_K_with_part_of_the_scattering_W_per_m_K": {"the change of mass alone": 785, "the change of the bonds alone": 435}, "other_conductivities_W_per_m_K": {"at 200 K": {"pure": 1530, "with_defects": 829}, "at 400 K": {"pure": 588, "with_defects": 339}, "at 600 K": {"pure": 414, "with_defects": 268}, "with boundaries that limit free paths to 20 nm, at 300 K": {"pure": 67.5, "with_defects": 56.6}, "with boundaries that limit free paths to 100 nm, at 300 K": {"pure": 216, "with_defects": 140}, "with boundaries that limit free paths to 1000 nm, at 300 K": {"pure": 535, "with_defects": 274}}, "below_which_half_of_the_heat_is_carried_by_relaxation_times_at_300_K": {"frequency_THz": {"pure": 11}, "free_path_nm": {"pure": 270}}, "mean_scattering_rates_of_phonons_at_300_K_per_ns": {"3 THz": {"by_the_defects": 0.13, "by_their_mass_alone": 0.00021, "by_their_bonds_alone": 0.13, "in_the_pure_crystal": 5.4}, "4 THz": {"by_the_defects": 0.43, "by_their_mass_alone": 0.00067, "by_their_bonds_alone": 0.43, "in_the_pure_crystal": 9.0}, "6 THz": {"by_the_defects": 2.7, "by_their_mass_alone": 0.0036, "by_their_bonds_alone": 2.6, "in_the_pure_crystal": 19}, "8 THz": {"by_the_defects": 13, "by_their_mass_alone": 0.013, "by_their_bonds_alone": 12, "in_the_pure_crystal": 27}, "12 THz": {"by_the_defects": 100, "by_their_mass_alone": 0.09, "by_their_bonds_alone": 100, "in_the_pure_crystal": 39}, "16 THz": {"by_the_defects": 110, "by_their_mass_alone": 0.48, "by_their_bonds_alone": 100, "in_the_pure_crystal": 69}}}, "lowest_resonance": {"frequency_THz": 12}, "the_guest's_neighbours": [{"to": "1 N", "distance_Å": 1.48, "stretching_constant_eV_per_Å2": 16.8}, {"to": "2 N", "distance_Å": 1.49, "stretching_constant_eV_per_Å2": 14.0}, {"to": "1 B", "distance_Å": 1.61, "stretching_constant_eV_per_Å2": 11.4}, {"to": "1 N", "distance_Å": 2.37, "stretching_constant_eV_per_Å2": 1.3}], "B's_neighbours_in_the_pure_crystal": [{"to": "4 N", "distance_Å": 1.56, "stretching_constant_eV_per_Å2": 9.3}], "principal_stiffnesses_against_moving_that_atom_alone_eV_per_Å2": {"C": [29.8, 44.8, 45.6], "B in the pure crystal": [33.1, 33.1, 33.1]}}, "HSE06": {"mean_conductivity_at_300_K_without_free_carriers_W_per_m_K": {"pure": 879, "1e17 per cm³": 878, "1e18 per cm³": 867, "1e19 per cm³": 781, "1e20 per cm³": 473, "1e21 per cm³": 201}, "defects_per_cm3_that_lower_it_by": {"a tenth": 8.8e+18, "half": 1.2e+20}, "with_1e20_defects_per_cm3": {"fall_at_300_K_percent": 46, "added_thermal_resistivity_at_300_K_m_K_per_kW": 0.98, "conductivity_at_300_K_with_part_of_the_scattering_W_per_m_K": {"the change of mass alone": 875, "the change of the bonds alone": 476}, "other_conductivities_W_per_m_K": {"at 200 K": {"pure": 1720, "with_defects": 905}, "at 400 K": {"pure": 651, "with_defects": 371}, "at 600 K": {"pure": 460, "with_defects": 295}, "with boundaries that limit free paths to 20 nm, at 300 K": {"pure": 69.4, "with_defects": 58.5}, "with boundaries that limit free paths to 100 nm, at 300 K": {"pure": 226, "with_defects": 147}, "with boundaries that limit free paths to 1000 nm, at 300 K": {"pure": 579, "with_defects": 291}}, "below_which_half_of_the_heat_is_carried_by_relaxation_times_at_300_K": {"frequency_THz": {"pure": 11}, "free_path_nm": {"pure": 310}}, "mean_scattering_rates_of_phonons_at_300_K_per_ns": {"3 THz": {"by_the_defects": 0.12, "by_their_mass_alone": 0.0002, "by_their_bonds_alone": 0.12, "in_the_pure_crystal": 4.7}, "4 THz": {"by_the_defects": 0.42, "by_their_mass_alone": 0.00064, "by_their_bonds_alone": 0.42, "in_the_pure_crystal": 8.4}, "6 THz": {"by_the_defects": 2.7, "by_their_mass_alone": 0.0035, "by_their_bonds_alone": 2.6, "in_the_pure_crystal": 16}, "8 THz": {"by_the_defects": 13, "by_their_mass_alone": 0.012, "by_their_bonds_alone": 13, "in_the_pure_crystal": 23}, "12 THz": {"by_the_defects": 100, "by_their_mass_alone": 0.085, "by_their_bonds_alone": 100, "in_the_pure_crystal": 35}, "16 THz": {"by_the_defects": 100, "by_their_mass_alone": 0.45, "by_their_bonds_alone": 100, "in_the_pure_crystal": 65}}}, "lowest_resonance": {"frequency_THz": 12}, "the_guest's_neighbours": [{"to": "1 N", "distance_Å": 1.47, "stretching_constant_eV_per_Å2": 19.3}, {"to": "2 N", "distance_Å": 1.48, "stretching_constant_eV_per_Å2": 16.3}, {"to": "1 B", "distance_Å": 1.61, "stretching_constant_eV_per_Å2": 11.1}, {"to": "1 N", "distance_Å": 2.34, "stretching_constant_eV_per_Å2": 1.3}], "B's_neighbours_in_the_pure_crystal": [{"to": "4 N", "distance_Å": 1.56, "stretching_constant_eV_per_Å2": 10.5}], "principal_stiffnesses_against_moving_that_atom_alone_eV_per_Å2": {"C": [30.9, 48.7, 50.0], "B in the pure crystal": [34.8, 34.8, 34.8]}}, "PBEsol": {"mean_conductivity_at_300_K_without_free_carriers_W_per_m_K": {"pure": 844, "1e17 per cm³": 843, "1e18 per cm³": 832, "1e19 per cm³": 744, "1e20 per cm³": 438, "1e21 per cm³": 178}, "defects_per_cm3_that_lower_it_by": {"a tenth": 8.1e+18, "half": 1.1e+20}, "with_1e20_defects_per_cm3": {"fall_at_300_K_percent": 48, "added_thermal_resistivity_at_300_K_m_K_per_kW": 1.1, "conductivity_at_300_K_with_part_of_the_scattering_W_per_m_K": {"the change of mass alone": 841, "the change of the bonds alone": 441}, "other_conductivities_W_per_m_K": {"at 200 K": {"pure": 1640, "with_defects": 805}, "at 400 K": {"pure": 626, "with_defects": 353}, "at 600 K": {"pure": 436, "with_defects": 282}, "with boundaries that limit free paths to 20 nm, at 300 K": {"pure": 69.5, "with_defects": 58.8}, "with boundaries that limit free paths to 100 nm, at 300 K": {"pure": 225, "with_defects": 147}, "with boundaries that limit free paths to 1000 nm, at 300 K": {"pure": 566, "with_defects": 278}}, "below_which_half_of_the_heat_is_carried_by_relaxation_times_at_300_K": {"frequency_THz": {"pure": 11}, "free_path_nm": {"pure": 290}}, "mean_scattering_rates_of_phonons_at_300_K_per_ns": {"3 THz": {"by_the_defects": 0.16, "by_their_mass_alone": 0.00022, "by_their_bonds_alone": 0.16, "in_the_pure_crystal": 5.2}, "4 THz": {"by_the_defects": 0.57, "by_their_mass_alone": 0.0007, "by_their_bonds_alone": 0.56, "in_the_pure_crystal": 9.2}, "6 THz": {"by_the_defects": 4.2, "by_their_mass_alone": 0.0038, "by_their_bonds_alone": 4.1, "in_the_pure_crystal": 17}, "8 THz": {"by_the_defects": 33, "by_their_mass_alone": 0.014, "by_their_bonds_alone": 32, "in_the_pure_crystal": 23}, "12 THz": {"by_the_defects": 69, "by_their_mass_alone": 0.098, "by_their_bonds_alone": 68, "in_the_pure_crystal": 37}, "16 THz": {"by_the_defects": 98, "by_their_mass_alone": 0.48, "by_their_bonds_alone": 96, "in_the_pure_crystal": 69}}}, "lowest_resonance": {"frequency_THz": 9.9}, "the_guest's_neighbours": [{"to": "1 N", "distance_Å": 1.47, "stretching_constant_eV_per_Å2": 18.3}, {"to": "2 N", "distance_Å": 1.48, "stretching_constant_eV_per_Å2": 15.0}, {"to": "1 B", "distance_Å": 1.66, "stretching_constant_eV_per_Å2": 7.0}, {"to": "1 N", "distance_Å": 2.33, "stretching_constant_eV_per_Å2": 1.0}], "B's_neighbours_in_the_pure_crystal": [{"to": "4 N", "distance_Å": 1.56, "stretching_constant_eV_per_Å2": 10.0}], "principal_stiffnesses_against_moving_that_atom_alone_eV_per_Å2": {"C": [24.7, 45.3, 45.8], "B in the pure crystal": [33.0, 33.0, 33.0]}}}, "agreement": "At 300 K, 1e20 of these defects per cm³ lower the mean conductivity by 45% in r²SCAN, 46% in HSE06 and 48% in PBEsol. So the methods agree closely on the added resistivity, whose largest value is 1.12 times the smallest. Beside that of the B that it replaces, the guest's mean stiffness is 21% higher in r²SCAN, 24% higher in HSE06 and 17% higher in PBEsol. In every method the change of the bonds alone scatters more than that of mass. The lowest resonance is at 12 THz in r²SCAN, 12 THz in HSE06 and 9.9 THz in PBEsol.", "structure": {"host": {"cell_in_Å": {"r²SCAN": {"a": 3.613}, "HSE06": {"a": 3.597}, "PBEsol": {"a": 3.607}}, "sites_in_r²SCAN": [["B", "4a", 0.0, 0.0, 0.0], ["N", "4c", 0.25, 0.25, 0.25]], "starting_structure": "a measured one from the Crystallography Open Database"}, "the_guest's_place_in_r²SCAN_as_fractions_of_the_cell": [0.906, 0.89, 0.89], "nearby_atoms_in_r²SCAN_in_Å_from_the_guest_with_x_along_a_and_y_in_the_plane_of_a_and_b": [["C", 0.0, 0.0, 0.0], ["N", 1.31, -0.49, -0.49], ["N", -0.59, -0.53, 1.26], ["N", -0.59, 1.26, -0.53], ["B", 0.07, -1.14, -1.14], ["B", -1.54, -1.46, 0.41], ["B", -1.54, 0.41, -1.46], ["N", 1.33, 1.39, 1.39], ["N", -0.62, -0.47, -2.34], ["N", -0.62, -2.34, -0.47], ["N", -2.42, -0.51, -0.51], ["B", 2.16, -1.4, 0.41], ["B", 2.16, 0.41, -1.4], ["B", 0.35, 2.19, -1.4], ["B", 0.35, -1.4, 2.19], ["B", -1.45, 2.19, 0.41], ["B", -1.45, 0.41, 2.19]]}, "notes": {"on all the methods": ["These values are for this defect alone, spread at random, with no clusters or precipitates. The higher concentrations may be far more than the crystal can dissolve.", "A charged defect comes with free carriers or with other defects that balance its charge, and their own scattering is left out, as is any heat that carriers conduct. For a shallow dopant, the free carriers can scatter more than the dopant does.", "The charge's pull on the ions is included only within the supercell. In 16 tests in r²SCAN, carrying it on to 11 Å by Coulomb's law typically raised the added resistivity by about 10% (from −4 to +21%), so it's probably a little low here, unless other charges screen that pull. The rates at the lowest frequencies typically rose by half, and at most nearly threefold, while some others fell. In 56 more tests it moved the lowest resonance by over 10% in about a tenth, and at most by a factor of two.", "In r²SCAN the guest has moved 0.7 Å off the site of the B that it replaces, so it isn't a plain substitution.", "Spin–orbit coupling is left out.", "In r²SCAN, the added resistivity at 1e20 per cm³ changes by 1.4% without the finest mesh of wavevectors, by relaxation times, and by 1.3% if the second neighbours' own force constants come from the strain alone.", "The pure crystal's own force constants and scattering rates were calculated once beforehand, in 86 core-hours, which the runs below leave out.", "VASP prints its BRMIX warning once in a charged cell's first, rough run, since that starts from neutral atoms' density. That one is harmless."]}, "run_times": ["r²SCAN relaxation in VASP (64 atoms): 198 s on 32 vCPUs (AMD EPYC).", "r²SCAN relaxation in VASP, 2 runs (64 to 216 atoms): 32 to 927 s each on 16 vCPUs (AMD EPYC, Intel Xeon).", "r²SCAN force constants in VASP, 5 runs (64 to 216 atoms): 893 to 2,751 s each on 16 vCPUs (AMD EPYC, Intel Xeon).", "the change in the force constants, and the supercell's stability, 4 runs: 1 to 3 s each on 4 vCPUs (AMD EPYC, Intel Xeon).", "the T-matrix, and the Boltzmann equation in phono3py, 3 runs: 259 to 319 s each on 16 vCPUs (AMD EPYC, Intel Xeon).", "the scattering's phase shifts, for any resonances, 3 runs: 72 to 107 s each on 16 vCPUs (AMD EPYC).", "HSE06 relaxation in VASP (64 atoms): 158 s on 16 vCPUs (AMD EPYC).", "HSE06 force constants in VASP (64 atoms): 1,227 s on 16 vCPUs (AMD EPYC).", "PBEsol relaxation in VASP (64 atoms): 38 s on 16 vCPUs (AMD EPYC).", "PBEsol force constants in VASP (64 atoms): 411 s on 16 vCPUs (AMD EPYC)."]}